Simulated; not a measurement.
{"formula": "TaON", "space_group": "I4_1md", "property": "Bader charges", "method": {"name": "r²SCAN, with Bader's analysis of the density", "program": "our DFT code", "known_error": "In our tests on over 100 crystals, our DFT code's and VASP's mean charges of an element differed by 0.01 e in the median, and by about 0.3 e at most, in perchlorates, where our DFT code's match a calculation with all the electrons."}, "notes": ["A Bader charge is not an oxidation state: in a salt it's usually smaller, and in an alloy it also counts how the atoms share the space.", "Our own script averages the atoms' charges, and gives any maximum of the density on a bond between two like atoms of a non-metal or metalloid to those atoms.", "The values leave out spin–orbit coupling.", "The remaining notes are on the crystal's structure and ground state.", "The gap in r²SCAN is typically 20 to 30% too narrow, by our tests."], "structure": {"cell": {"a": 3.907, "c": 10.279}, "sites": [["Ta", "4a", 0, 0, 0], ["O", "4a", 0, 0, 0.2279], ["N", "4a", 0, 0, 0.8112]], "relaxed_in": "r²SCAN", "starting_structure": "a calculated one from the Alexandria database"}, "values": {"mean_charges_e": {"Ta": 2.84, "O": -1.28, "N": -1.55}, "mean_basin_volumes_Å3": {"Ta": 9.8, "O": 14.0, "N": 15.4}}, "ground_state": {"method": "r²SCAN", "program": "our DFT code", "energy_above_hull_meV_per_atom": 74, "magnetic_order": "none"}, "notes_on_the_results": {"notes": ["The remaining notes are on the crystal's structure and ground state.", "The crystal lies 74 meV per atom above another structure of this formula, a measured one (COD 1525454) in space group P2_1/c."]}, "run_times": {"this_property": ["Our DFT code, r²SCAN single point with Bader charges (6 atoms, 512 k-points): 10 s on 4 vCPUs (AMD EPYC)."]}}